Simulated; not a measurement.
{"formula": "CaPbSn2Cl8", "space_group": "P-1", "property": "effective masses", "method": {"name": "r²SCAN+rVV10 without spin–orbit coupling or phonons, as the bare bands' conductivity masses, averaged over each edge's carriers at 300 K", "program": "The DFT code and BoltzTraP2 26.3.1", "known_error": "Without spin–orbit coupling, masses in compounds of Tl, Pb, Bi, Po or At can be far off, and in our tests on two lead chalcogenides were about four times the measured ones or more."}, "notes": ["A carrier's mass is the harmonic mean over directions.", "The distance to the next band is the least at one k-point, among the states within 0.1 eV of the edge.", "Spin–orbit coupling on its heavy atoms can change the masses markedly.", "Coordinates of k are in the reciprocal axes of the conventional cell.", "The remaining notes are on the crystal's structure and ground state.", "Without spin–orbit coupling, the gap in r²SCAN+rVV10 of a halide of Tl or Pb is typically about 10% too narrow.", "With spin–orbit coupling a gap in r²SCAN+rVV10 is usually too narrow, so it needn't be nearer the real one than the gap without."], "values": {"electron_mass_mₑ": 1.2, "electron_masses_by_direction_mₑ": {"at 21° from [1−10]": 0.86, "at 18° from c": 1.2, "at 19° from [110]": 2.1}, "electron_density_of_states_mass_mₑ": 2.0, "effective_density_of_conduction_states_at_300_K_per_cm3": 7e+19, "conduction_bottom_at": "near k = (0.22, −0.31, 0.01)", "distance_to_the_next_conduction_band_eV": 0.14, "hole_mass_mₑ": 1.6, "hole_masses_by_direction_mₑ": {"at 13° from [1−10]": 1.1, "at 11° from the normal to the ab plane": 1.4, "at 15° from [110]": 4.7}, "hole_density_of_states_mass_mₑ": 3.4, "effective_density_of_valence_states_at_300_K_per_cm3": 1.6e+20, "valence_top_at": "zone-boundary point k = (0, 0.5, 0.5)", "distance_to_the_next_valence_band_eV": 0.01}, "structure": {"cell": {"a": 5.962, "b": 6.676, "c": 8.828, "alpha": 89.32, "beta": 90.2, "gamma": 89.88}, "sites": [["Ca", "1a", 0, 0, 0], ["Pb", "1b", 0, 0, 0.5], ["Sn", "2i", 0.5282, 0.4966, 0.7549], ["Cl", "2i", 0.2076, 0.8092, 0.7636], ["Cl", "2i", 0.2721, 0.8878, 0.2402], ["Cl", "2i", 0.2559, 0.3353, 0.9548], ["Cl", "2i", 0.2605, 0.3534, 0.5464]], "relaxed_in": "r²SCAN+rVV10", "starting_structure": "a calculated one from the Alexandria database"}, "ground_state": {"method": "r²SCAN+rVV10", "program": "dft", "energy_above_hull_meV_per_atom": 51, "magnetic_order": "none"}, "run_times": {"this_property": ["r²SCAN+rVV10 single point with band energies, 5 runs (12 atoms, 24 k-points): from 12 s (bands at 74 k-points) to 59 s (bands at 309 k-points) on 16 vCPUs (Intel Xeon), summing to 2.7 min.", "r²SCAN+rVV10 single point with band energies (12 atoms, 24 k-points, bands at 1 k-point): 13 s on 4 vCPUs (Intel Xeon).", "BoltzTraP2, band interpolation and Boltzmann transport (12 atoms, 5 bands, 616 irreducible k-points): 5 s on 4 vCPUs (AMD EPYC).", "Together these used 45 vCPU-minutes."]}}